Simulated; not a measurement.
{"formula": "AuBiAs", "space_group": "P3m1", "property": "plasma frequency and Fermi velocity", "method": {"name": "r²SCAN", "program": "The DFT code and BoltzTraP2 26.3.1", "known_error": "In our tests on 28 metals, its plasma frequencies missed the measured ones by 13% in the median and were mostly too high, most of all in the magnets Fe and FeSn, at 1.7 and 2.6 times the measured."}, "notes": ["BoltzTraP2 interpolated the bands from 366 irreducible k-points. The sums over the Fermi surface are at 300 K, without spin–orbit coupling. The plasma frequency is Drude's, unscreened. All electrons are taken to have one mean free path λ, which isn't calculated. Correlations that make electrons heavier are left out."], "values": {"plasma_frequency_eV": 7.59, "rms_fermi_velocity_1e5_m_per_s": 10.5, "resistivity_times_mean_free_path_1e-16_ohm_m2": 9.68, "lowest_plasma_frequency_eV": 6.76, "highest_plasma_frequency_eV": 7.98, "resistivity_times_mean_free_path_along_best_axis_1e-16_ohm_m2": 8.93, "resistivity_times_mean_free_path_along_worst_axis_1e-16_ohm_m2": 11.6}, "structure": {"cell": {"a": 4.092, "c": 4.873}, "sites": [["Au", "1a", 0, 0, 0], ["Bi", "1b", "1/3", "2/3", 0.3413], ["As", "1c", "2/3", "1/3", 0.7572]], "relaxed_in": "r²SCAN", "starting_structure": "a calculated one from the Alexandria database"}, "ground_state": {"method": "r²SCAN", "program": "dft", "energy_above_hull_meV_per_atom": 84, "magnetic_order": "none"}, "notes_on_the_results": {"notes": ["The plasma frequency is 7.98 eV in the ab plane and 6.76 along c, with a root mean square of 7.59. On their own k-mesh, these sums have 0.47 states per eV and atom at the Fermi level.", "The resistivity times λ is 8.93 × 10⁻¹⁶ Ω m² in the ab plane and 11.6 along c, with a harmonic mean of 9.68."]}, "run_times": {"this_property": ["r²SCAN single point with band energies, 3 runs (3 atoms, 800 k-points): from 9 s (bands at 131 k-points) to 12 s (bands at 366 k-points) on 4 vCPUs, summing to 31 s.", "BoltzTraP2, band interpolation and Boltzmann transport, 2 runs (3 atoms): 12 s (5 bands, 131 irreducible k-points) and 14 s (4 bands, 366 irreducible k-points) on 4 vCPUs (Intel Xeon).", "Together these used 3.8 vCPU-minutes."]}}